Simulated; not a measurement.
{"formula": "LiTl2CrCl6", "space_group": "P-3m1", "property": "refractive index and optical absorption", "method": {"name": "r²SCAN+U+rVV10 by independent particles, moved to HSE06's gap, without excitons, local fields, phonons or spin–orbit coupling", "program": "dft", "known_error": "We have no test on magnets, and in our tests on 54 other crystals with direct gaps over 1.2 eV, it missed the refractive index measured below the gap by 3% on average."}, "notes": ["In a magnet one shift for all transitions is crude, and those within an ion's own shell, which colour many such crystals, are missing. If p, d or f levels of Tl form a band edge, spin–orbit coupling mixes them, which can brighten a weak or forbidden transition, though not one that parity forbids, and can shrink the spread between polarisations.", "The onsets share the error of HSE06's gap. In our tests on 44 magnetic insulators of 3d metals, HSE06 missed the measured gap, mostly an edge of absorption, by 0.7 eV on average, and was usually too wide.", "The remaining notes are on the crystal's structure and ground state.", "In our tests on five chlorides and bromides, the gap in r²SCAN with a U was up to 1.5 eV too narrow.", "r²SCAN+U+rVV10 can choose the wrong magnetic order, or give one to a crystal that really has none."], "caution": "Some of these results are doubtful; see the notes after them.", "structure": {"cell": {"a": 6.809, "c": 5.917}, "sites": [["Li", "1a", 0, 0, 0], ["Tl", "2d", "1/3", "2/3", 0.2791], ["Cr", "1b", 0, 0, 0.5], ["Cl", "6i", 0.162, 0.838, 0.7322]], "relaxed_in": "r²SCAN+U+rVV10 (U = 1 eV on Cr)", "starting_structure": "a calculated one, made by putting other elements into a structure from the Materials Project or the Crystallography Open Database and relaxing it with the learned potential PET-OMat"}, "values": {"refractive_index_at_long_wavelengths": 1.98, "electronic_permittivity": 3.94, "refractive_index_at_589_nm": 2.04, "refractive_index_at_589_nm_by_polarisation": {"across c": 2.05, "along c": 2.02}, "birefringence_at_long_wavelengths": 0.027, "birefringence_at_589_nm": 0.03, "abbe_number": 24, "onset_of_direct_absorption_at_1_per_μm_eV": 3.98, "onset_above_band_gap_eV": 0.12, "onset_of_direct_absorption_at_10_per_μm_eV": 4.51, "direct_absorption_at_589_nm_per_μm": 0, "efficiency_of_an_ideal_solar_cell_0.5_μm_thick_by_direct_absorption_percent": 0.1}, "ground_state": {"method": "r²SCAN+U+rVV10", "program": "dft", "energy_above_hull_meV_per_atom": 0, "magnetic_order": "antiferromagnetic"}, "notes_on_the_results": {"notes": ["Every transition is moved up by 1.00 eV, which makes the least direct gap 3.86 eV, as in HSE06. That is also its band gap.", "The transition across r²SCAN+U+rVV10's least direct gap is forbidden or nearly so: its Kane energy 2|p|²/m is under 0.01 eV. The first transition at that point whose mean Kane energy is 1 eV or more lies 2.03 eV higher.", "Some polarisation reaches 1 per μm at 3.88 eV, and at 4.09 eV all of them do, a spread of 0.20 eV. By axis, it is first reached at 4.06 eV across c and 3.89 eV along c.", "Up to 11 eV, the mean ε₂, smoothed by 0.1 eV, has peaks of 2.0 at 4.7 eV and 6.3 at 7.2 eV.", "The order of its spins splits polarisations that the given structure makes alike, so the spread of the onsets is unsure, and the birefringence may owe something to that order."]}, "run_times": {"this_property": ["HSE06 single point with band energies (20 atoms, 18 k-points, bands at 5 k-points, spin-polarised): 1.7 min on 16 vCPUs (Intel Xeon).", "r²SCAN+U+rVV10 single point with independent-particle optics (20 atoms, 144 k-points, 183 bands, k·p interpolation between the k-points, spin-polarised): 2.0 min on 16 vCPUs (Intel Xeon).", "r²SCAN+U+rVV10 single point with independent-particle optics (20 atoms, 144 k-points, 1 k-point for the optics, 50 empty bands, spin-polarised): 2.2 min on 16 vCPUs (Intel Xeon).", "Together these used 96 vCPU-minutes."]}}